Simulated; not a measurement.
{"formula": "C9H10N4O3", "space_group": "P-1", "property": "refractive index and optical absorption", "method": {"name": "r²SCAN+rVV10 by independent particles, moved to HSE06's gap, without excitons, local fields, phonons or spin–orbit coupling", "program": "dft", "known_error": "In our tests on three crystals of molecules or rare-gas atoms the refractive index was 6 to 9% too high, partly because their relaxed cells are denser than the measured ones."}, "notes": ["Local fields, which are strong in a molecule or a molecular ion, would lower the index most along its bonds, and can halve the birefringence, though they hardly changed a carbonate's.", "The onsets rest on HSE06's gap, which is too narrow in such crystals, and leave out excitons, which lower a real edge and so take back much of that error, or reverse it. In our two tests, that gap lay 0.3 and 0.4 eV above the measured edge of absorption.", "Coordinates of k are in the reciprocal axes of the conventional cell.", "The remaining notes are on the crystal's structure and ground state.", "In a crystal of molecules, the gap in r²SCAN+rVV10 was typically 35 to 45% narrower than by G₀W₀ in our tests."], "structure": {"cell": {"a": 4.146, "b": 11.325, "c": 11.778, "alpha": 116.55, "beta": 91.97, "gamma": 95.44}, "sites": [["C", "2i", 0.0038, 0.1602, 0.0636], ["C", "2i", 0.1027, 0.3183, 0.9772], ["C", "2i", 0.1953, 0.1928, 0.9788], ["C", "2i", 0.1957, 0.8005, 0.3951], ["C", "2i", 0.2497, 0.4655, 0.3563], ["C", "2i", 0.2796, 0.6721, 0.3499], ["C", "2i", 0.3154, 0.8706, 0.3313], ["C", "2i", 0.401, 0.0697, 0.3115], ["C", "2i", 0.4423, 0.3037, 0.8007], ["H", "2i", 0.0481, 0.8439, 0.4739], ["H", "2i", 0.1303, 0.4096, 0.2604], ["H", "2i", 0.1731, 0.1089, 0.8837], ["H", "2i", 0.1515, 0.4266, 0.419], ["H", "2i", 0.1886, 0.4544, 0.9129], ["H", "2i", 0.3215, 0.0255, 0.2106], ["H", "2i", 0.3266, 0.1686, 0.3604], ["H", "2i", 0.3359, 0.9256, 0.6772], ["H", "2i", 0.453, 0.2102, 1.0124], ["H", "2i", 0.5114, 0.4621, 0.3539], ["O", "2i", 0.0926, 0.6179, 0.9503], ["O", "2i", 0.1773, 0.601, 0.4095], ["O", "2i", 0.2467, -0.0049, 0.371], ["N", "2i", 0.1526, 0.866, 0.8698], ["N", "2i", 0.2446, 0.3623, 0.899], ["N", "2i", 0.4588, 0.6181, 0.2516], ["N", "2i", 0.4947, 0.8197, 0.2323]], "relaxed_in": "r²SCAN+rVV10", "starting_structure": "a measured one from the Crystallography Open Database"}, "values": {"refractive_index_at_long_wavelengths": 1.7, "electronic_permittivity": 2.88, "refractive_index_at_589_nm": 1.73, "refractive_index_at_589_nm_by_polarisation": {"at 43° from a": 1.47, "at 21° from b": 1.78, "at 34° from c": 1.92}, "birefringence_at_long_wavelengths": 0.401, "birefringence_at_589_nm": 0.444, "abbe_number": 27, "onset_of_direct_absorption_at_1_per_μm_eV": 4.5, "onset_above_band_gap_eV": 0.0, "onset_of_direct_absorption_at_10_per_μm_eV": 4.6, "direct_absorption_at_589_nm_per_μm": 0, "efficiency_of_an_ideal_solar_cell_0.5_μm_thick_by_direct_absorption_percent": 0.0}, "ground_state": {"method": "r²SCAN+rVV10", "program": "dft", "energy_above_hull_meV_per_atom": 249, "magnetic_order": "none"}, "notes_on_the_results": {"notes": ["Every transition is moved up by 0.85 eV, which makes the least direct gap 4.50 eV, as in HSE06. That is also its band gap.", "The transition across r²SCAN+rVV10's least direct gap, at the zone-boundary point k = (0.5, 0, −0.5), is forbidden or nearly so: its Kane energy 2|p|²/m is under 0.01 eV. The first transition at that point whose mean Kane energy is 1 eV or more lies 0.14 eV higher.", "Some polarisation reaches 1 per μm at 4.50 eV, and each has done so by 5.40 eV. But they don't all reach it at once until 5.62 eV.", "Up to 11 eV, the mean ε₂, smoothed by 0.1 eV, has peaks of 1.7 at 4.8 eV, 4.2 at 5.7 eV, 2.4 at 6.7 eV and 2.8 at 9.2 eV."]}, "run_times": {"this_property": ["HSE06 single point with band energies (52 atoms, 16 k-points, bands at 5 k-points): 33 s on 16 vCPUs (AMD EPYC).", "r²SCAN+rVV10 single point with independent-particle optics (52 atoms, 48 k-points, 206 bands, k·p interpolation between the k-points): 47 s on 16 vCPUs (AMD EPYC).", "r²SCAN+rVV10 single point with independent-particle optics (52 atoms, 48 k-points, 1 k-point for the optics, 78 empty bands): 31 s on 16 vCPUs (AMD EPYC).", "Together these used 30 vCPU-minutes."]}}